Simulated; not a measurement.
{"formula": "BaIrP", "space_group": "P2_13", "property": "surface energy and work function", "of": {"face": "(1 0 0)", "termination": "Ir, with Ba at 0.21 Å beneath it as cut"}, "method": {"name": "r²SCAN on a slab", "program": "dft", "known_error": "In our r²SCAN tests, work functions were 0.2 eV too low on average and up to 0.7 (37 faces of 16 crystals), and five elements' mean surface energies within 21% of measurement; compounds' are untested."}, "notes": ["The surface stress is rough: in our test on one face of a metal, it went from 0.8 to 1.9 N/m with the mesh and the thickness.", "The slab is bare and stoichiometric. A learned potential (PET-OMat) chose its cut and starting positions, from which r²SCAN relaxed it. A reconstruction may have been missed, and no other thickness was tried.", "The values leave out spin–orbit coupling.", "The remaining notes are on the crystal's structure and ground state.", "A real form can lie above another if it is made at high pressure or temperature. DFT can also misrank two forms, as r²SCAN puts rutile above anatase, and hcp Co above bcc."], "caution": "The crystal's structure or ground state is in some doubt; see the notes after the results.", "structure": {"cell": {"a": 6.501}, "sites": [["Ba", "4a", 0.1203, 0.1203, 0.1203], ["Ir", "4a", 0.8475, 0.8475, 0.8475], ["P", "4a", 0.4029, 0.4029, 0.4029]], "relaxed_in": "r²SCAN", "starting_structure": "a calculated one from the Materials Project", "slab": {"atoms": 24, "thickness_A": 13.0, "surface_cell": {"a": 6.5, "b": 6.5, "gamma": 90.0}}}, "values": {"surface_energy_J_per_m2": 1.03, "work_function_eV": 2.28, "tensile_surface_stress_averaged_over_directions_N_per_m": 0.5, "outer_atoms_move_out_from_slab_middle_A": {"Ir": -0.51}}, "ground_state": {"method": "r²SCAN", "program": "dft", "energy_above_hull_meV_per_atom": 19, "magnetic_order": "none"}, "notes_on_the_results": {"notes": ["The cut breaks 9.5 Ba–Ba (3.98 Å), 9.5 Ba–Ir (3.39 Å), 9.5 Ba–P (3.18 to 3.41 Å) and 4.7 Ir–P (2.33 Å) bonds per nm², besides 4.7 Ba–P (3.69 Å) contacts, for the two new faces together.", "Another cut of this face gives 1.06 J/m².", "The remaining notes are on the crystal's structure and ground state.", "The crystal lies 19 meV per atom above another structure of this formula, one built by analogy with a form of BaPdP, in space group Cmce."]}, "run_times": {"this_property": ["The learned potential PET-OMat, first guess at the structure, which DFT may not use (12 atoms): 11 s on 4 vCPUs (AMD EPYC).", "The learned potential PET-OMat, screening and relaxations of candidate slabs, 3 runs (at most 112 atoms): from 43 s (1 face) to 2.2 min (7 faces) on 16 vCPUs (AMD EPYC), summing to 4.1 min.", "r²SCAN relaxation in a fixed cell, 6 runs (cell with vacuum): from 43 s (36 atoms, 16 k-points, 6 steps) to 5.2 min (72 atoms, 12 k-points, 8 steps) on 16 vCPUs, summing to 12 min.", "r²SCAN single point, 9 runs: from 36 s (12 atoms, 810 k-points) to 3.9 min (72 atoms, 24 k-points, cell with vacuum) on 16 vCPUs, summing to 12 min.", "r²SCAN single point (12 atoms, 648 k-points): 2.7 min on 4 vCPUs (AMD EPYC).", "Together these used 7.7 vCPU-hours.", "These runs were for 6 cuts of its faces together."]}}